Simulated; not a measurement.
{"series": "Bi through openings in monolayer 1H-NbS₂", "what_changes": "the opening", "about": "These values are gathered from the members' own records, and the series may have further members that aren't given here. A pair of members is compared in the methods that have both. The methods disagree on it if two put it in opposite orders, each by more than any stated margin, and it's otherwise too close to tell if one is within that margin. Signs are counted likewise. A percentage is null where the mean size is within the margin. Agreement between methods doesn't show that they're right.", "quantities": [{"quantity": "the barrier for one neutral atom to pass through, from where it lands on the upper face (0 where it falls into the opening; a low one can hide a deep trap, as it leaves out the energy to get away), in eV", "methods_and_checks": ["Plane-wave PAW DFT in our DFT code, on a neutral, free-standing sheet. r²SCAN+rVV10 (in TaS₂ and NbS₂, rev-vdW-DF2) relaxed the minima and paths, which the learned potential PET-MAD-S 1.6 proposed, and the other functionals are single points at its structures. The barriers are unchecked, as we found no measured one for a metal's passage through a known opening. Against related measurements, mostly on supported sheets or bulk crystals, r²SCAN+rVV10 missed two of our marks. Taking a top under the free atom's energy plus 0.3 eV as passable, it gave 4 of 5 reported outcomes (3 of them inferred with DFT's help), but not the only one that was blocked, Au at bilayer silica. For K on graphene it gave a binding 46% (0.46 eV) stronger, and a height just over 7% lower, than those on graphite, against marks of 25% and 7%. It met our marks on 6 bond lengths in graphene's holes (1.2% off on average; 4 are EXAFS fits of N-doped carbon powders) and on adatoms' sites and magnetism (5 of 6 right, but not Co's site). The search can miss a lower path or minimum. A second one, with other random starts and twice the effort, moved 5 of 58 random cases' barriers by over 0.1 eV: one down by 0.4 eV (53%), and four up by 8 to 14%. Another learned potential led DFT to a barrier over 0.1 eV lower in 2 of 27 (by 4 to 5%), and to such a deeper minimum in 1 of 28 (by 7% of its binding). Cells about twice as large moved 10 barriers by 0.05 eV on average (1.5% of their mean, but 45% of the smallest), and their binding energies by up to 7%, though the cases that depend most on the k-mesh weren't among them. In 4 cases VASP, on the same structures, differed by up to 0.02 eV in the barrier (at most 8%) and up to 0.13 eV in the binding energy (29% of that one)."], "members": [{"member": "no defect", "rev-vdW-DF2": 5.19, "r²SCAN+rVV10": 5.56, "RPBE": 5.14}, {"member": "one S vacancy in the upper face", "note": "On the way from below the atom meets a trap, out of which it has to climb about 4.8 eV in rev-vdW-DF2, more than the barrier from that side.", "rev-vdW-DF2": 4.78, "r²SCAN+rVV10": 4.99, "RPBE": 4.54}, {"member": "two S vacancies, one in each face and as close as they can be", "rev-vdW-DF2": 2.1, "r²SCAN+rVV10": 1.98, "RPBE": 2.37}], "agreement": {"margin": 0.1, "all methods": {"on_each_member's_sign": {"agree": 3, "disagree": 0}, "on_each_pair's_order": {"agree": 3, "disagree": 0}}, "r²SCAN+rVV10 against rev-vdW-DF2": {"on_each_member's_sign": {"agree": 3, "disagree": 0}, "on_each_pair's_order": {"agree": 3, "disagree": 0}, "mean_difference": 0.153, "mean_absolute_difference_as_percent_of_the_mean_size": 5.8, "mean_absolute_difference_in_changes_between_members_as_percent_of_their_mean_size": 15.9}, "RPBE against rev-vdW-DF2": {"on_each_member's_sign": {"agree": 3, "disagree": 0}, "on_each_pair's_order": {"agree": 3, "disagree": 0}, "mean_difference": -0.00667, "mean_absolute_difference_as_percent_of_the_mean_size": 4.6, "mean_absolute_difference_in_changes_between_members_as_percent_of_their_mean_size": 16.5}}}, {"quantity": "the atom's binding energy in the deepest minimum that was found at the opening with the sheet's atoms in their places, from the free atom (positive where it binds), in eV", "methods_and_checks": ["Plane-wave PAW DFT in our DFT code, on a neutral, free-standing sheet. r²SCAN+rVV10 (in TaS₂ and NbS₂, rev-vdW-DF2) relaxed the minima and paths, which the learned potential PET-MAD-S 1.6 proposed, and the other functionals are single points at its structures. The barriers are unchecked, as we found no measured one for a metal's passage through a known opening. Against related measurements, mostly on supported sheets or bulk crystals, r²SCAN+rVV10 missed two of our marks. Taking a top under the free atom's energy plus 0.3 eV as passable, it gave 4 of 5 reported outcomes (3 of them inferred with DFT's help), but not the only one that was blocked, Au at bilayer silica. For K on graphene it gave a binding 46% (0.46 eV) stronger, and a height just over 7% lower, than those on graphite, against marks of 25% and 7%. It met our marks on 6 bond lengths in graphene's holes (1.2% off on average; 4 are EXAFS fits of N-doped carbon powders) and on adatoms' sites and magnetism (5 of 6 right, but not Co's site). The search can miss a lower path or minimum. A second one, with other random starts and twice the effort, moved 5 of 58 random cases' barriers by over 0.1 eV: one down by 0.4 eV (53%), and four up by 8 to 14%. Another learned potential led DFT to a barrier over 0.1 eV lower in 2 of 27 (by 4 to 5%), and to such a deeper minimum in 1 of 28 (by 7% of its binding). Cells about twice as large moved 10 barriers by 0.05 eV on average (1.5% of their mean, but 45% of the smallest), and their binding energies by up to 7%, though the cases that depend most on the k-mesh weren't among them. In 4 cases VASP, on the same structures, differed by up to 0.02 eV in the barrier (at most 8%) and up to 0.13 eV in the binding energy (29% of that one)."], "members": [{"member": "no defect", "rev-vdW-DF2": 2.84, "RPBE": 1.91}, {"member": "one S vacancy in the upper face", "rev-vdW-DF2": 2.96, "r²SCAN+rVV10": 2.55, "RPBE": 2.07}, {"member": "two S vacancies, one in each face and as close as they can be", "rev-vdW-DF2": 3.4, "r²SCAN+rVV10": 2.99, "RPBE": 2.41}]}]}